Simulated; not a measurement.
{"formula": "HfS2", "space_group": "P2_1/m", "property": "electronic permittivity and Born charges", "method": {"name": "HSE06 perturbation theory, with the ions held, on the structure from r²SCAN", "program": "dft", "known_error": "In our tests of HSE06 on 19 crystals without moments, the electronic permittivity was typically 2% from the measured one, and at worst 35% too low."}, "notes": ["The indices and the reflectance, at normal incidence, hold well below the gap and above the vibrations, and the polarisability is by Clausius and Mossotti's relation. A single permittivity is a mean over directions, and the single index and the reflectance follow from the mean electronic permittivity. The principal indices are listed lowest first, and the birefringence is their spread.", "Tensors have x along a and y in the plane of a and b, and a Born tensor is that of the atom at its site's listed position, with a row for each direction of the field. An element's sites are numbered in the structure's order.", "The structure's stability wasn't tested in HSE06.", "The values leave out spin–orbit coupling.", "The remaining notes are on the crystal's structure and ground state.", "The gap in r²SCAN is typically 20 to 30% too narrow, by our tests."], "caution": "Some of these results are doubtful; see the notes after them.", "structure": {"cell": {"a": 5.064, "b": 3.813, "c": 6.559, "beta": 107.84}, "sites": [["Hf", "2e", 0.1412, 0.25, 0.274], ["S", "2e", 0.7253, 0.25, 0.4321], ["S", "2e", 0.7335, 0.25, 0.9334]], "relaxed_in": "r²SCAN", "starting_structure": "a calculated one from the Alexandria database"}, "values": {"electronic_permittivity": 8.0, "refractive_index": 2.83, "principal_refractive_indices": [2.72, 2.8, 2.959], "birefringence": 0.239, "reflectance_below_the_gap": 0.228, "electronic_polarisability_Å3_per_formula_unit": 10.1, "electronic_permittivity_tensor": [[7.4, 0, -0.07], [0, 7.84, 0], [-0.07, 0, 8.75]], "born_charges_e": [{"site": "Hf", "mean": 4.6, "tensor": [[3.73, 0, -0.23], [0, 4.79, 0], [-0.26, 0, 5.27]]}, {"site": "S1", "mean": -2.43, "tensor": [[-2.81, 0, 0.33], [0, -2.13, 0], [0.31, 0, -2.33]]}, {"site": "S2", "mean": -2.17, "tensor": [[-0.92, 0, -0.11], [0, -2.66, 0], [-0.06, 0, -2.94]]}]}, "measured": ["Measured on HfS2 (CdI2 type, P-3m1): electronic permittivity 6.2 (in the basal plane, 298 K, infrared reflectance).", "Measured on HfS2 (CdI2 type, P-3m1): electronic permittivity 5.3 (in the basal plane, 298 K, infrared reflectance).", "Measured on HfS2 (P-3m1): refractive index 2.49."], "ground_state": {"method": "r²SCAN", "program": "dft", "energy_above_hull_meV_per_atom": 80, "magnetic_order": "none"}, "notes_on_the_results": {"notes": ["Where the gap without exact exchange is narrow or closed, as it is here, HSE06's electronic permittivity can be far off.", "The remaining notes are on the crystal's structure and ground state.", "The crystal lies 80 meV per atom above another structure of this formula, one from the Materials Project in space group P-3m1."]}, "run_times": {"this_property": ["HSE06 single point (6 atoms, 36 k-points): 10 s on 16 vCPUs (Intel Xeon).", "HSE06 DFPT permittivity and Born charges with their ground state (6 atoms, 36 k-points, further k-points of its own for the field's response): 5.4 min on 16 vCPUs (Intel Xeon).", "Together these used 89 vCPU-minutes."]}}